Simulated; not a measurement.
{"formula": "Li2Ba2Pb7(P4O13)2(P2O7)2", "space_group": "P-1", "property": "refractive index and optical absorption", "method": {"name": "r²SCAN with spin–orbit coupling, by independent particles, with the shift that would give HSE06's gap without the coupling, and without excitons, local fields or phonons", "program": "dft", "known_error": "In our tests it missed 15 measured gaps of compounds of Tl, Pb or Bi by 0.4 eV on average, mostly too low, and eight refractive indices were 4% too high."}, "notes": ["Each transition is smeared by 0.1 eV, which limits how well an onset is placed.", "The remaining notes are on the crystal's structure and ground state.", "The gap in r²SCAN is typically 20 to 30% too narrow, by our tests.", "With spin–orbit coupling a gap in r²SCAN is usually too narrow, so it needn't be nearer the real one than the gap without."], "caution": "The crystal's structure or ground state is in some doubt; see the notes after the results.", "values": {"refractive_index_at_long_wavelengths": 1.8, "electronic_permittivity": 3.24, "refractive_index_at_589_nm": 1.83, "refractive_index_at_589_nm_by_polarisation": {"at 42° from c": 1.82, "at 43° from b": 1.83, "at 47° from a": 1.84}, "birefringence_at_long_wavelengths": 0.015, "birefringence_at_589_nm": 0.017, "abbe_number": 38, "onset_of_direct_absorption_at_1_per_μm_eV": 5.02, "onset_above_band_gap_eV": 0.03, "onset_of_direct_absorption_at_10_per_μm_eV": 5.39, "direct_absorption_at_589_nm_per_μm": 0, "efficiency_of_an_ideal_solar_cell_0.5_μm_thick_by_direct_absorption_percent": 0.0}, "structure": {"cell": {"a": 7.452, "b": 7.808, "c": 15.532, "alpha": 80.38, "beta": 85.29, "gamma": 79.17}, "sites": [["Li", "2i", 0.0001, 0.4911, 0.3102], ["Ba", "2i", 0.1673, 0.0011, 0.2489], ["Pb", "1a", 0, 0, 0], ["Pb", "2i", 0.2364, 0.6394, 0.4963], ["Pb", "2i", 0.3906, 0.3079, 0.003], ["Pb", "2i", 0.4073, 0.6817, 0.7538], ["P", "2i", 0.0292, 0.5996, 0.8777], ["P", "2i", 0.1851, 0.0464, 0.5864], ["P", "2i", 0.2124, 0.6351, 0.1479], ["P", "2i", 0.2811, 0.2689, 0.4239], ["P", "2i", 0.3286, 0.0378, 0.8412], ["P", "2i", 0.3869, 0.2642, 0.6728], ["O", "2i", 0.0044, 0.1593, 0.603], ["O", "2i", 0.0342, 0.6524, 0.7792], ["O", "2i", 0.0492, 0.5829, 0.0987], ["O", "2i", 0.0964, 0.3914, 0.4261], ["O", "2i", 0.1042, 0.2615, 0.0775], ["O", "2i", 0.1503, 0.6407, 0.2419], ["O", "2i", 0.1628, 0.9741, 0.8176], ["O", "2i", 0.1969, 0.8518, 0.6131], ["O", "2i", 0.2196, 0.558, 0.9133], ["O", "2i", 0.2371, 0.8161, 0.0988], ["O", "2i", 0.2564, 0.082, 0.4872], ["O", "2i", 0.2551, 0.4302, 0.6452], ["O", "2i", 0.306, 0.0886, 0.9323], ["O", "2i", 0.3353, 0.2114, 0.3355], ["O", "2i", 0.3379, 0.0974, 0.6394], ["O", "2i", 0.3529, 0.2195, 0.7772], ["O", "2i", 0.3811, 0.4945, 0.1327], ["O", "2i", 0.4138, 0.7402, 0.3469], ["O", "2i", 0.4255, 0.3427, 0.4623], ["O", "2i", 0.4972, 0.0965, 0.172]], "relaxed_in": "r²SCAN", "starting_structure": "a measured one from the Crystallography Open Database"}, "ground_state": {"method": "r²SCAN", "program": "dft", "energy_above_hull_meV_per_atom": 0, "magnetic_order": "none"}, "notes_on_the_results": {"notes": ["Every transition is moved up by 0.86 eV, which without the coupling would make the least direct gap 5.45 eV, as in HSE06. The coupling narrows r²SCAN's least direct gap by 0.46 eV, to 4.13 eV, which the shift makes 4.99 eV. It narrows r²SCAN's band gap by 0.46 eV, and the same change turns the 5.45 eV in HSE06 into 4.99 eV.", "The polarisations' onsets lie close together: their spread, from where one reaches 1 per μm to where all do, is 0.07 eV.", "Up to 12 eV, the mean ε₂, smoothed by 0.1 eV, has peaks of 2.2 at 6.2 eV and 3.0 at 8.0 eV.", "Without the coupling, by the same functional and shift, absorption would reach 1 per μm at 5.56 eV, which is 0.11 eV above its band gap of 5.45 eV; the spread between polarisations would be 0.22 eV; the index at 589 nm would be 1.81; the Abbe number would be 44.3; a film's efficiency would be 0.0%.", "The remaining notes are on the crystal's structure and ground state.", "The ground state's band edges weren't searched for again with spin–orbit coupling, so its gap with that may be too wide."]}, "run_times": {"this_property": ["r²SCAN single point, 2 runs (63 atoms): 15 s (12 k-points) and 29 s (50 k-points) on 16 vCPUs (Intel Xeon).", "HSE06 single point with band energies (63 atoms, 9 k-points, bands at 7 k-points): 55 s on 32 vCPUs (AMD EPYC).", "r²SCAN+SOC single point with band energies (63 atoms, 12 k-points, with a search for the band edges over many further k-points): 52 s on 16 vCPUs (Intel Xeon).", "r²SCAN+SOC single point with independent-particle optics (63 atoms, 8 k-points, 64-point k-mesh for the optics, 818 bands): 17 min on 16 vCPUs (Intel Xeon).", "r²SCAN single point with independent-particle optics, 2 runs (63 atoms, 409 bands): 94 s (24 k-points, 12-point k-mesh for the optics, k·p interpolation between the k-points) and 2.2 min (8 k-points, 64-point k-mesh for the optics) on 16 vCPUs (Intel Xeon).", "Together these used 6.5 vCPU-hours."]}}